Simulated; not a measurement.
{"formula": "BaHgNpBr6", "space_group": "P312", "property": "band gap", "method": {"name": "HSE06, without phonons or spin–orbit coupling", "program": "dft", "known_error": "We have no test on such magnets, and in our tests on four magnetic dioxides of actinides HSE06 missed the measured gap by 0.3 eV on average."}, "notes": ["The least direct gap is taken within one spin.", "HSE06's band edges were sought on its k-mesh, at points where the ground state's bands lie at or near their edges, and where its own levels pointed to a narrower gap. So a place that symmetry doesn't fix is usually taken from those bands, and is only rough.", "Spin–orbit coupling, which is left out, splits a partly filled f shell, and may change this gap markedly.", "Coordinates of k are in the reciprocal axes of the conventional cell.", "The remaining notes are on the crystal's structure and ground state.", "A partly filled 5f shell has several states in r²SCAN, and a calculation can end in one that is up to 0.1 eV per atom above the lowest, with another gap and another ranking of the magnetic orders.", "The ground state's moments on neptunium are the spins alone, without the orbital moments that spin–orbit coupling brings. The real moments on neptunium, and their order, may be quite different, or they may vanish.", "r²SCAN puts the filled 5f levels of neptunium too high and the empty ones too low, so the real gap may be much wider than r²SCAN's, as it was by 1.5 to 2 eV in our tests of three dioxides.", "r²SCAN+rVV10 can choose the wrong magnetic order, or give one to a crystal that really has none."], "caution": "The crystal's structure or ground state is in some doubt; see the notes after the results.", "values": {"band_gap_eV": 1.14, "gap_type": "between opposite spins", "valence_top_at": "A", "conduction_bottom_at": "near k = (0.67, −0.33, 0.17)", "least_direct_gap_eV": 1.29, "least_direct_gap_at": "A", "band_gap_with_spin_orbit_eV": null}, "structure": {"cell": {"a": 7.995, "c": 6.73}, "sites": [["Ba", "1a", 0, 0, 0], ["Hg", "1d", "1/3", "2/3", 0.5], ["Np", "1e", "2/3", "1/3", 0], ["Br", "6l", 0.3751, 0.061, 0.7601]], "relaxed_in": "r²SCAN+rVV10", "starting_structure": "a calculated one from the Alexandria database"}, "ground_state": {"method": "r²SCAN+rVV10", "program": "dft", "energy_above_hull_meV_per_atom": 191, "band_gap_eV": 0.57, "band_gap_with_spin_orbit_eV": 0.52, "magnetic_order": "ferromagnetic", "kind_of_order_is_decided_in_this_method": false}, "notes_on_the_results": {"notes": ["The valence top is in the minority spin, and the conduction bottom in the other.", "HSE06 with spin–orbit coupling isn't set up here for magnets. The change that the coupling makes in r²SCAN+rVV10 would leave a gap of 1.09 eV, but what it does to this partly filled shell there needn't hold in HSE06.", "The remaining notes are on the crystal's structure and ground state.", "The crystal's relaxation moved far from the starting structure.", "The crystal's strongest bonds, judged by their lengths, formed layers before its relaxation, and now form a three-dimensional network.", "The magnetic order is undecided, since the lowest states are too close to rank with confidence.", "The gap depends on the order: in r²SCAN+rVV10 and on the same k-points, another state, with opposed spins and no net moment, has a gap that is 0.08 eV wider."]}, "run_times": {"this_property": ["HSE06 single point with band energies, 2 runs (9 atoms, 3×3×3 k-mesh, bands at 5 k-points, spin-polarised): 2.5 to 5.1 min each on 16 vCPUs (Intel Xeon).", "PBEsol+U single point, 3 runs (9 atoms, 12 k-points, spin-polarised): 8 to 42 s each on 4 vCPUs, summing to 62 s.", "PBEsol+U search for the lowest filling of the orbitals (9 atoms, 12 k-points, spin-polarised, light settings): 26 s on 4 vCPUs (AMD EPYC).", "Together these used 2.1 vCPU-hours."]}}